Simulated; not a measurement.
{"formula": "Sr6TaO8", "space_group": "Fm-3m", "property": "lattice thermal conductivity", "of": {"temperature_K": 300}, "method": {"name": "the phonons' Boltzmann equation with three-phonon, four-phonon and isotope scattering but none by electrons or spins, and wave-like tunnelling between branches, on forces from r²SCAN", "program": "The DFT code, phono3py 4.13 and FourPhonon 1.3, with our own scripts for the force constants", "known_error": "In our test on six metals, against the lattice's part in published calculations that have the electrons' scattering, three came within 15% and three were about 2 to 4 times too high, and four carbides and nitrides that we checked for their high values were 4 to 9 times too high."}, "notes": ["The crystal is taken as perfectly ordered, and any mixing of its elements on one kind of site, as in a solid solution, would usually lower the conductivity, and greatly if their masses differ widely.", "The conductivity is a mean over directions, for the perfect lattice as it is at 0 K, whether or not that survives to this temperature.", "The force constants were fitted to the forces in 42 randomly displaced supercells, without the long-range forces of Born charges, which need a gap.", "The forces are those of the ferromagnetic state that was calculated, at 0 K. Heat that the spins carry is left out, and so is their scattering of phonons. That scattering would lower the lattice's part, above all where the spins are disordered.", "In r²SCAN the crystal has no gap, or one of under 0.1 eV. Heat that electrons carry, which is most of a good metal's, is left out, and so is their scattering of phonons. In our test, InAs, InSb and black phosphorus, whose calculated gaps are under 0.1 eV, came within 13% of their measured conductivities. Cu, TiC and θ-TaN came within 15% of the lattice's part in published calculations that have that scattering, but W was 4 times as high. Al was about 2 to 3.5 times as high as published even without it. TiN, HfN, TaC and NbC, which were checked for their high values, were 4 to 9 times as high as published lattice parts.", "The strongest bonds set the cubic forces' share, which says little of a loosely held atom.", "The carriers' medians are weighted by the heat that each mode carries, and that of the free path needn't be the product of the other two. These medians follow whichever modes still carry the heat, so more scattering can raise them.", "Branches are counted from the lowest at each wavevector.", "The phonons' mesh has 729 wavevectors, and a listed mode's share of the heat is that of all its equivalent wavevectors together. The modes nearest Γ also stand for the longer waves that the mesh misses, so their shares, and those of the lowest frequencies, depend on the mesh.", "Tunnelling between branches is in the conductivity, and is left out of the shares of the heat and of the medians.", "The grains' walls are taken to scatter every phonon.", "The heat capacity and the diffusivity too are the vibrations' alone.", "The supercells' electrons are smeared by 0.2 eV, which weakens any anomaly that comes from the Fermi surface.", "Wavevectors q are in the reciprocal axes of the conventional cell.", "The values leave out spin–orbit coupling.", "The remaining notes are on the crystal's structure and ground state.", "Without a U, r²SCAN can turn an insulating oxide or halide with moments into a metal.", "r²SCAN can give a metal moments that are too large, or that the real one lacks, and can choose the wrong order."], "caution": "Some of these results are doubtful; see the notes after them.", "structure": {"cell": {"a": 10.187}, "sites": [["Sr", "24d", 0, 0.25, 0.25], ["Ta", "4a", 0, 0, 0], ["O", "8c", 0.25, 0.25, 0.25], ["O", "24e", 0.1972, 0, 0]], "relaxed_in": "r²SCAN", "starting_structure": "a calculated one from the Alexandria database"}, "values": {"conductivity_W_per_m_K": 2.4, "isotopically_pure_conductivity_W_per_m_K": 2.4, "conductivity_in_100_nm_grains_W_per_m_K": 1.7, "frequency_below_which_heat_is_carried_in_100_nm_grains_cm-1": {"50%": 70, "90%": 313}, "percent_of_heat_by_the_lowest_three_branches_in_100_nm_grains": 45, "lattice_thermal_diffusivity_mm2_per_s": 1.2, "isochoric_heat_capacity_MJ_per_m3_K": 2.05, "heat_carriers": {"median_free_path_nm": 17, "median_speed_km_per_s": 2.9, "median_lifetime_ps": 6.3, "percent_of_heat_capacity_that_carries_half_the_heat": 0.55}, "frequency_below_which_heat_is_carried_cm-1": {"50%": 46, "90%": 216}, "percent_of_heat_by_frequency_cm-1": {"0 to 50": 52, "50 to 100": 26, "100 to 150": 8, "150 to 200": 2, "200 to 250": 3, "250 to 300": 2, "300 to 350": 2, "350 to 400": 2, "over 400": 4}, "percent_of_heat_by_branch": {"1": 14, "2": 23, "3": 24, "4": 3, "5": 3, "6": 11, "7 to 45": 23}, "modes_that_carry_the_most_heat": [{"branch": 3, "at": "q = (1/9, 1/9, 1/9)", "equivalent_wavevectors": 8, "frequency_cm-1": 34, "speed_km_per_s": 5.3, "lifetime_ps": 35, "percent_of_heat": 14.3}, {"branch": 2, "at": "q = (2/9, 2/9, 0)", "equivalent_wavevectors": 12, "frequency_cm-1": 32, "speed_km_per_s": 3.0, "lifetime_ps": 32, "percent_of_heat": 5.0}, {"branch": 3, "at": "q = (2/9, 0, 0)", "equivalent_wavevectors": 6, "frequency_cm-1": 38, "speed_km_per_s": 5.0, "lifetime_ps": 18, "percent_of_heat": 4.6}, {"branch": 2, "at": "q = (1/9, 1/9, 1/9)", "equivalent_wavevectors": 8, "frequency_cm-1": 19, "speed_km_per_s": 2.9, "lifetime_ps": 37, "percent_of_heat": 4.5}, {"branch": 1, "at": "q = (1/9, 1/9, 1/9)", "equivalent_wavevectors": 8, "frequency_cm-1": 19, "speed_km_per_s": 2.9, "lifetime_ps": 37, "percent_of_heat": 4.5}, {"branch": 1, "at": "q = (2/9, 0, 0)", "equivalent_wavevectors": 6, "frequency_cm-1": 23, "speed_km_per_s": 3.0, "lifetime_ps": 45, "percent_of_heat": 4.1}, {"branch": 2, "at": "q = (2/9, 0, 0)", "equivalent_wavevectors": 6, "frequency_cm-1": 23, "speed_km_per_s": 3.0, "lifetime_ps": 45, "percent_of_heat": 4.1}, {"branch": 2, "at": "q = (1/3, 1/9, 1/9)", "equivalent_wavevectors": 24, "frequency_cm-1": 36, "speed_km_per_s": 2.7, "lifetime_ps": 14, "percent_of_heat": 3.1}], "heat_capacity_weighted_anharmonic_linewidth_percent_of_frequency": 4.7, "cubic_forces_at_classical_thermal_displacements_percent_of_harmonic": 21, "four_phonon_percent_of_heat_carrying_phonons_scattering": 8, "tunnelling_percent_of_conductivity": 12}, "ground_state": {"method": "r²SCAN", "program": "dft", "energy_above_hull_meV_per_atom": 63, "magnetic_order": "ferromagnetic", "kind_of_order_is_decided_in_this_method": false}, "notes_on_the_results": {"notes": ["The conductivity would be 8% higher without four-phonon scattering, and unchanged in the relaxation-time approximation.", "Our own correction for the longest sound waves, which phono3py's mesh samples poorly, gives 14% of the conductivity.", "Tunnelling isn't calculated again for the mean values without four-phonon scattering, with one isotope of each element and in grains, but is held at 0.29 W/(m K).", "By the fitted force constants, the lowest optical mode at Γ is 52 cm⁻¹, with 99% of its kinetic energy on Sr; and the lowest mode of the waves that double the cell, at L, is 53 cm⁻¹, moving the atoms mostly across the wavevector, with 79% of its kinetic energy on Sr and 14% on Ta.", "At 300 K its phonons are strongly damped. Heat then also shifts their frequencies, which is left out, and can change the value by a third or more.", "A separate calculation of its harmonic spectrum, by frozen waves, found no imaginary mode at its own wavevectors.", "The remaining notes are on the crystal's structure and ground state.", "The magnetic order is undecided, since no order with opposed spins was tried.", "The ground state's Fermi level lies about 1.1 eV above a gap of about 3.3 eV, with 1 electron between them for every 15 atoms."]}, "run_times": {"this_property": ["Drawing of randomly displaced supercells: 1 s on 4 vCPUs (AMD EPYC).", "r²SCAN single point, 46 runs (spin-polarised): from 56 s (60 atoms, 16 k-points) to 7.6 min (75 atoms, 50 k-points) on 16 vCPUs (AMD EPYC), summing to 92 min.", "phono3py and FourPhonon, phonon Boltzmann transport with three-phonon scattering and randomly sampled four-phonon processes, after a fit of force constants to given forces (15 atoms, 729 three-phonon q-points): 1.9 min on 16 vCPUs (AMD EPYC).", "Together these used 25 vCPU-hours."]}}